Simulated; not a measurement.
{"formula": "AgTaO3", "space_group": "R3c", "property": "each d shell's own U and V, and the gap and moments with them", "method": {"name": "linear response for U and V, starting from the crystal as relaxed in r²SCAN", "program": "dft", "settings": {"element": "Ta"}, "run_in": "PBEsol+U+V", "as_run": ["The DFT code calculated U and V by linear response in PBEsol, without spin and with no atom moved, and repeated that until they were self-consistent."], "by_quantity": ["band gap: PBEsol with its own U and V"], "in_general": "U, the repulsion within a d shell, and V, that with the ligands' p shells, come from their occupations' response to shifted levels, self-consistently in PBEsol, on the ground state's structure and magnetic order. A U belongs to its functional and orbitals, here the 2+ ions'. Gaps missed measured ones by 0.7 eV on average. A 3d oxide's valence top can be falsely O p, as in LiCoO₂. The DFT code calculates the states, their responses and each U and V. Our own scripts take means, gaps and orbitals' shares from its outputs, and the middle of any V that it gives only as a range.", "caveats": ["U and V are calculated, but the orbitals on which they act were chosen here partly for giving gaps nearer to some measured ones, perhaps including this crystal's."]}, "notes": ["The DFT code calculated U and V by linear response in PBEsol, without spin and with no atom moved, and repeated that until they were self-consistent.", "The d shell is full on Ag, which gets no U, since a full shell barely responds."], "values": {"mean_U_by_linear_response_in_eV": 3.76, "mean_V_to_the_ligands_by_linear_response_in_eV": 1.06, "band_gap_by_PBEsol+U+V_in_eV": 2.1, "largest_moment_of_an_atom_by_PBEsol+U+V_in_μB": 0, "d_share_of_the_valence-band_top_by_PBEsol+U+V_in_%": 53}, "structure": {"cell": {"a": 5.522, "c": 13.766}, "sites": [["Ag", "6a", 0, 0, 0], ["Ta", "6a", 0, 0, 0.2511], ["O", "18b", -0.0006, 0.4417, 0.4982]], "relaxed_in": "r²SCAN", "starting_structure": "a measured one from the Crystallography Open Database"}, "notes_on_the_results": {"notes": ["U: Ta 3.76 eV. V: Ta–O 1.06 eV at 1.97 to 2.01 Å.", "Raising the d levels of one Ta atom drives electrons out of its shell at 0.336 per eV with the potential held, and at 0.164 once the other electrons have responded. U is roughly the difference of those two rates' reciprocals.", "Occupations of the natural d orbitals, out of 1: Ta, 2.63 electrons, 0.32 × 2, 0.22 × 3 of each spin.", "Band gap: U and V give 2.10 eV, the same U alone gives 2.09 eV, and plain PBEsol gives 1.83 eV.", "Within 0.3 eV of the k-mesh's band edges, the valence band is 52% Ag d and 47% O p, and the conduction band 7% O p and 90% other orbitals. Here d is counted on the 2+ ions' orbitals, and the other orbitals are all the rest, such as s bands and the other cations' empty shells."]}, "run_times": {"this_calculation": ["PBEsol+U+V self-consistent Hubbard parameters by DFPT with ground states and bands (10 atoms, 2×2×2 k-mesh, 9-point q-mesh): 42 s on 16 vCPUs (AMD EPYC)."]}}